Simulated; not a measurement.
{"formula": "C12H8Br2GeN2", "space_group": "C2/c", "property": "spin–orbit splittings at the band edges", "method": {"name": "r²SCAN with spin–orbit coupling", "program": "dft", "known_error": "In our tests on 11 semiconductors with no atom heavier than tellurium, r²SCAN's split-off energies were typically 5% under the measured ones (in Carrier and Wei, arXiv:cond-mat/0403409), while its gaps are usually too narrow, and its spin splittings have had only one test against measurement (Sakano et al., arXiv:1205.3005)."}, "notes": ["The bands, and so the gap, were made self-consistent with spin–orbit coupling, with no atom moved.", "The crystal has an inversion, which with time reversal keeps every level twofold, so no band's spins are split.", "Coordinates of k are in the reciprocal axes of the conventional cell."], "caution": "The crystal's structure or ground state is in some doubt; see the notes after the results.", "values": {"r²SCAN_gap_without_the_coupling_eV": 1.59, "r²SCAN_gap_with_the_coupling_eV": 1.57, "valence_top_at": "near k = (0.56, 0, 0.03)", "conduction_bottom_at": "zone-boundary point k = (0.5, 0.5, 0.5)", "valence_spin_splitting_meV": 0, "valence_spin_splitting_coefficient_α_eV_Å": 0, "conduction_spin_splitting_meV": 0, "conduction_spin_splitting_coefficient_α_eV_Å": 0}, "structure": {"cell": {"a": 11.124, "b": 14.456, "c": 7.247, "beta": 89.95}, "sites": [["N", "8f", 0.0597, 0.1735, 0.4082], ["H", "8f", 0.0632, 0.4893, 0.3907], ["H", "8f", 0.135, 0.1019, 0.6256], ["H", "8f", 0.1519, 0.3984, 0.6597], ["H", "8f", 0.1891, 0.2438, 0.8002], ["Ge", "4e", 0, 0.0606, 0.25], ["C", "8f", 0.032, 0.2567, 0.3345], ["C", "8f", 0.033, 0.4252, 0.3289], ["C", "8f", 0.0645, 0.3408, 0.4184], ["C", "8f", 0.1142, 0.1699, 0.5712], ["C", "8f", 0.1235, 0.3356, 0.5897], ["C", "8f", 0.1456, 0.2503, 0.6671], ["Br", "8f", 0.2, 0.0771, 0.0279]], "relaxed_in": "r²SCAN+rVV10", "starting_structure": "a measured one from the Crystallography Open Database"}, "ground_state": {"method": "r²SCAN+rVV10", "program": "dft", "energy_above_hull_meV_per_atom": 217, "magnetic_order": "none"}, "notes_on_the_results": {"notes": ["Without the coupling, neither edge is a threefold level that lies clear of the other bands, so no split-off energy is given.", "The remaining notes are on the crystal's structure and ground state.", "In our tests on crystals of molecules, so narrow a gap in r²SCAN+rVV10 was typically 25 to 40% narrower than HSE06's, which may itself be too narrow."]}, "run_times": {"this_property": ["r²SCAN single point (50 atoms, 16 k-points): 25 s on 4 vCPUs (Intel Xeon).", "r²SCAN single point (50 atoms, 64 k-points): 16 s on 16 vCPUs (Intel Xeon).", "r²SCAN single point with band energies, 2 runs (50 atoms, 16 k-points): 12 s (bands at 52 k-points) and 14 s (bands at 60 k-points) on 16 vCPUs (AMD EPYC).", "r²SCAN+SOC single point with band energies (50 atoms, 16 k-points, with a search for the band edges over many further k-points): 29 s on 16 vCPUs (Intel Xeon).", "Together these used 21 vCPU-minutes."]}}